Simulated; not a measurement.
{"formula": "Cr2Se3S", "space_group": "P3m1", "property": "refractive index and optical absorption", "method": {"name": "r²SCAN+rVV10 by independent particles, moved to HSE06's gap, without excitons, local fields, phonons or spin–orbit coupling", "program": "dft", "known_error": "We have no test on magnets, and in our tests on 54 other crystals with direct gaps over 1.2 eV, it missed the refractive index measured below the gap by 3% on average."}, "notes": ["In a magnet one shift for all transitions is crude, and those within an ion's own shell, which colour many such crystals, are missing. Its magnetic order, with its orbitals, has less symmetry than the given structure, and so adds to any difference between polarisations. Domains, or warmth, would average that part out. Local fields would lower the index and the absorption most for light polarised perpendicular to its layers. In our tests on four layered semiconductors, that index less the one within the layers was 0.2 to 0.6 too high, so a large birefringence may be half the real one, and a small one many times too small or of the wrong sign.", "HSE06 can open a false gap in a magnetic chalcogenide, pnictide or intermetallic compound of V, Cr, Fe, Co or Ni that is really a metal, or make a real gap far too wide: in one of our tests three times the measured one.", "The onsets share the error of HSE06's gap. In our tests on 44 magnetic insulators of 3d metals, HSE06 missed the measured gap, mostly an edge of absorption, by 0.7 eV on average, and was usually too wide.", "The remaining notes are on the crystal's structure and ground state.", "r²SCAN+rVV10 can choose the wrong magnetic order, or give one to a crystal that really has none."], "caution": "Some of these results are doubtful; see the notes after them.", "structure": {"cell": {"a": 3.259, "c": 12.705}, "sites": [["Cr", "1a", 0, 0, 0], ["Cr", "1a", 0, 0, 0.4841], ["Se", "1b", "1/3", "2/3", 0.1244], ["Se", "1b", "1/3", "2/3", 0.8756], ["Se", "1c", "2/3", "1/3", 0.6109], ["S", "1c", "2/3", "1/3", 0.3748]], "relaxed_in": "r²SCAN+rVV10", "starting_structure": "a calculated one from the Open Quantum Materials Database"}, "values": {"refractive_index_at_long_wavelengths": 4.63, "electronic_permittivity": 21.5, "refractive_index_at_589_nm": 4.1, "refractive_index_at_589_nm_by_polarisation": {"across c": 4.22, "along c": 3.88}, "birefringence_at_long_wavelengths": 2.043, "birefringence_at_589_nm": 0.614, "abbe_number": null, "onset_of_direct_absorption_at_1_per_μm_eV": 0.56, "onset_above_band_gap_eV": 0.18, "onset_of_direct_absorption_at_10_per_μm_eV": 0.83, "direct_absorption_at_589_nm_per_μm": 25, "efficiency_of_an_ideal_solar_cell_0.5_μm_thick_by_direct_absorption_percent": 8.2}, "ground_state": {"method": "r²SCAN+rVV10", "program": "dft", "energy_above_hull_meV_per_atom": 182, "magnetic_order": "antiferromagnetic"}, "notes_on_the_results": {"notes": ["Every transition is moved up by 0.19 eV, which makes the least direct gap 0.55 eV, as in HSE06. The band gap in HSE06 is 0.38 eV, and without phonons nothing is absorbed between the two.", "The transition across r²SCAN+rVV10's least direct gap is weak: its Kane energy 2|p|²/m is 0.06 eV, as a mean over polarisations (0.09 across c and 0.00 along c). The first transition at that point whose mean Kane energy is 1 eV or more lies 2.51 eV higher.", "Some polarisation reaches 1 per μm at 0.55 eV, and at 0.68 eV all of them do, a spread of 0.13 eV. By axis, it is first reached at 0.55 eV across c and 0.64 eV along c.", "Up to 8 eV, the mean ε₂, smoothed, has peaks of 32 at 1.0 eV, 13 at 2.4 eV and 16 at 3.6 eV.", "Light of 589 nm lies above the direct gap, so the index there is the real part of a complex one, which we haven't tested and which can change fast with the wavelength. The mean index doesn't rise from 656 nm to 486, where it is 3.76 and 3.51, so it has no Abbe number.", "Sunlight (AM1.5G) offers 67.1 mA/cm² above the band gap of 0.38 eV, of which a film 500 nm thick on a mirror, with no reflection at its front, absorbs 63.5 by direct transitions. With only the radiative loss of a perfect absorber with that gap, a film's efficiency would be 8.2%.", "The order of its spins splits polarisations that the given structure makes alike, so the spread of the onsets is unsure, and the birefringence may owe something to that order.", "The remaining notes are on the crystal's structure and ground state.", "A non-collinear magnetic order, of which none was calculated, is likely to be lower.", "In its magnetic order, a distortion strains the crystal by up to 0.8% and shifts atoms by up to 0.02 Å, which is averaged out in the structure that is given.", "Calculated moments can open a gap as narrow as this crystal's in one that is really a metal, as r²SCAN's do in TaSe₂, though a real gap may also be wider."]}, "run_times": {"this_property": ["HSE06 single point with band energies, 6 runs (24 atoms, 20 k-points, spin-polarised): from 2.8 min (bands at 10 k-points) to 4.5 min (bands at 17 k-points) on 32 vCPUs (AMD EPYC), summing to 24 min.", "PBEsol+U single point, 6 runs (24 atoms, 9 k-points, spin-polarised): 16 to 23 s each on 4 vCPUs (AMD EPYC), summing to 2.1 min.", "PBEsol+U search for the lowest filling of the orbitals (24 atoms, 9 k-points, spin-polarised, light settings): 25 s on 4 vCPUs (AMD EPYC).", "HSE06 single point (24 atoms, 20 k-points, spin-polarised): 15 min on 16 vCPUs (AMD EPYC).", "r²SCAN+rVV10 single point with independent-particle optics, 2 runs (24 atoms, 256 k-points, spin-polarised): 4.1 min (1 k-point for the optics, 69 empty bands) and 2.2 h (131 empty bands) on 16 vCPUs (AMD EPYC).", "Together these used 54 vCPU-hours."]}}